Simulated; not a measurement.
{"formula": "HfMoGa2", "space_group": "Pnma", "property": "plasma frequency and Fermi velocity", "method": {"name": "r²SCAN", "program": "The DFT code and BoltzTraP2 26.3.1", "known_error": "In our tests on 28 metals, its plasma frequencies missed the measured ones by 13% in the median and were mostly too high, most of all in the magnets Fe and FeSn, at 1.7 and 2.6 times the measured."}, "notes": ["BoltzTraP2 interpolated the bands from 910 irreducible k-points. The sums over the Fermi surface are at 300 K, without spin–orbit coupling. The plasma frequency is Drude's, unscreened. All electrons are taken to have one mean free path λ, which isn't calculated. Correlations that make electrons heavier are left out."], "values": {"plasma_frequency_eV": 2.8, "rms_fermi_velocity_1e5_m_per_s": 3.53, "resistivity_times_mean_free_path_1e-16_ohm_m2": 24.2, "lowest_plasma_frequency_eV": 2.18, "highest_plasma_frequency_eV": 3.08, "resistivity_times_mean_free_path_along_best_axis_1e-16_ohm_m2": 20.4, "resistivity_times_mean_free_path_along_worst_axis_1e-16_ohm_m2": 36.5}, "structure": {"cell": {"a": 7.118, "b": 3.615, "c": 10.363}, "sites": [["Hf", "4c", 0.2363, 0.25, 0.1983], ["Mo", "4c", 0.4482, 0.25, 0.9078], ["Ga", "4c", 0.0619, 0.25, 0.8403], ["Ga", "4c", 0.2954, 0.25, 0.4842]], "relaxed_in": "r²SCAN", "starting_structure": "a calculated one from the Alexandria database"}, "ground_state": {"method": "r²SCAN", "program": "dft", "energy_above_hull_meV_per_atom": 68, "magnetic_order": "none"}, "notes_on_the_results": {"notes": ["The plasma frequency is 3.08 eV along b, 3.03 along c and 2.18 along a, with a root mean square of 2.80. On their own k-mesh, these sums have 0.40 states per eV and atom at the Fermi level.", "The resistivity times λ is 20.4 × 10⁻¹⁶ Ω m² along c, 21.1 along b and 36.5 along a, with a harmonic mean of 24.2."]}, "run_times": {"this_property": ["r²SCAN single point with band energies, 7 runs (16 atoms, 168 k-points): from 19 s (bands at 60 k-points) to 72 s (bands at 320 k-points) on 16 vCPUs (Intel Xeon), summing to 6.1 min.", "BoltzTraP2, band interpolation and Boltzmann transport, 4 runs (16 atoms): from 3 s (8 bands, 60 irreducible k-points) to 6 s (9 bands, 910 irreducible k-points) on 4 vCPUs (Intel Xeon), summing to 16 s.", "Together these used 99 vCPU-minutes."]}}